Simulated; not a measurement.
{"formula": "Cr3Ir", "space_group": "Pm-3n", "property": "sound speeds, the Debye temperature, and rough estimates of the thermal conductivity", "method": {"name": "Christoffel's equation for sound, starting from the crystal as relaxed in vdW-DF-cx", "program": "VASP 6.6.1", "run_in": "vdW-DF-cx", "by_quantity": ["Debye temperature, longitudinal speed of sound, transverse speed of sound: vdW-DF-cx, from the elastic constants"], "in_general": "The elastic constants, from strained cells in the ground state's own method, give the speeds and the Debye temperature. Cahill's model gives the conductivity of a glass, and Slack's formula a rough one for the crystal, with no scattering calculated and the anharmonicity guessed from Poisson's ratio. In our test on 51 measured crystals, with r²SCAN's elastic constants, Slack's was typically off by a factor of 2.6, either way. The ground state's own program gives the stresses. Our own scripts fit the elastic constants to them, and apply the published formulas."}, "caution": "Some of these results are doubtful; see the notes after them.", "values": {"longitudinal_sound_speed_of_a_polycrystal_in_km/s": 5.61, "shear_sound_speed_of_a_polycrystal_in_km/s": 3.07, "Debye_mean_of_the_sound_speeds_in_km/s": 3.4, "highest_sound_speed_in_any_direction_in_km/s": 6.0, "lowest_sound_speed_in_any_direction_in_km/s": 2.76, "acoustic_impedance_of_a_polycrystal_in_MRayl": 66.2, "Debye_temperature_from_the_elastic_constants_in_K": 439, "least_lattice_thermal_conductivity_at_300_K_by_Cahill's_model_in_W/(m_K)": 1.07, "lattice_thermal_conductivity_at_300_K_by_Slack's_formula_in_W/(m_K)": null}, "structure": {"cell": {"a": 4.61}, "sites": [["Cr", "6c", 0.25, 0, 0.5], ["Ir", "2a", 0, 0, 0]], "relaxed_in": "vdW-DF-cx", "starting_structure": "a measured one from the Crystallography Open Database"}, "notes_on_the_results": {"notes": ["Sound, from the elastic constants by VASP's vdW-DF-cx: in a polycrystal 5.61 km/s lengthwise and 3.07 in shear, from a bulk modulus of 223 GPa, a shear modulus of 111 GPa and a density of 11.80 g/cm³. Its acoustic impedance is 66.2 MRayl.", "The three waves' speeds in km/s are 6.00, 2.76 and 2.76 along a. Over all directions they range from 2.76 to 6.00.", "Debye temperature: 439 K, from a mean speed of 3.40 km/s, which is over the single crystal's directions and weights the slowest waves most.", "Cahill's model gives 1.07 W/(m K) at 300 K for the conductivity that its lattice would have as a glass, which is roughly the least that it could have.", "In vdW-DF-cx it is a metal, whose electrons carry and scatter heat, so Slack's estimate is left out.", "The constants are rough, as the moments change abruptly under strain."], "on_the_method": {"caveats": ["The constants are rough, as the moments change abruptly under strain."]}}, "run_times": {"this_calculation": ["The learned potential PET-OMat, finite-difference Hessian to precondition DFT's relaxation, 6 runs (8 atoms): 7 to 11 s each on 4 vCPUs (AMD EPYC), summing to 56 s.", "VASP, vdW-DF-cx relaxation in a fixed cell for the elastic constants, 6 runs (8 atoms, 15×15×15 k-mesh, spin-polarised): from 20 min (1 step) to 5.7 h (3 steps) on 16 vCPUs (AMD EPYC), summing to 24 h.", "Together these used 388 vCPU-hours."]}}